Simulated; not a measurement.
{"formula": "Sc4BiP2", "space_group": "Cmcm", "property": "optical response and colour of a metal", "method": {"name": "r²SCAN", "program": "dft", "known_error": "In our tests on 21 metals, its reflectance near 633 nm missed the measured one by 4 percentage points in the median, but by 19 to 28 in copper, TiN and AuAl₂, and in an earlier test by 38 in VN."}, "notes": ["The spectrum is that of independent particles, without local fields or spin–orbit coupling. The free electrons' damping isn't calculated, but taken as 0.1 eV. The transitions between bands are smeared by 0.1 eV, and their lifetimes, which would smooth peaks and dips, are left out.", "A reflectance is a flat surface's at normal incidence, and the colour is that of its mirror reflection in daylight. They and ε are means over polarisations. The film is free-standing and has that mean ε, and the sunlight is AM1.5G. The sphere is far smaller than the wavelength, and a value for a range is a mean over photon energy.", "The lowest plasmon is taken as the first energy at which ε₁ rises through zero with an ε₂ under 2, or under 5 if that zero is sharp. The strongest peak of energy loss can lie far higher. Over 8 eV ε₁ often grazes zero, so the plasmon can be many eV wide, and another zero could have counted. Its energy hasn't been tested against measurement."], "structure": {"cell": {"a": 3.89, "b": 12.374, "c": 12.704}, "sites": [["Sc", "4a", 0, 0, 0], ["Sc", "4c", 0, 0.4275, 0.25], ["Sc", "8f", 0, 0.2601, 0.6153], ["Bi", "4c", 0, 0.1085, 0.25], ["P", "8f", 0, 0.3675, 0.0568]], "relaxed_in": "r²SCAN", "starting_structure": "a guess, made by putting other elements into another crystal's structure, and relaxing or resizing it with learned potentials"}, "values": {"unscreened_plasma_energy_of_free_electrons_eV": 2.29, "least_unscreened_plasma_energy_over_polarisations_eV": 1.24, "polarisation_of_plasmon_and_onset": "along a", "lowest_plasmon_eV": 16.21, "interband_onset_eV": null, "reflectance_percent": {"450 nm": 41, "550 nm": 42, "633 nm": 40, "650 nm": 39}, "permittivity_at_633_nm": {"ε1": 11, "ε2": 12}, "interband_ε2": {"0.5 eV": 32, "0.75 eV": 19, "1 eV": 11, "1.25 eV": 7.9, "1.5 eV": 7.5, "2 eV": 12, "3 eV": 13, "5 eV": 8.4}, "colour_CIELAB": {"L*": 70, "a*": -3, "b*": 0, "C*": 3}, "sunlight_absorbed_by_an_opaque_piece_percent": 58, "daylight_through_a_10_nm_film_percent": 31, "width_of_hyperbolic_range_eV": 0.0, "absorption_of_a_small_sphere_in_water_um2_per_um3": {"400 to 700 nm": 12, "700 to 1350 nm": 7.8}, "mean_interband_ε2_from_800_to_2500_nm": 14}, "ground_state": {"method": "r²SCAN", "program": "dft", "energy_above_hull_meV_per_atom": 9, "magnetic_order": "none"}, "notes_on_the_results": {"notes": ["The free electrons' plasma energy is 2.29 eV (2.8 along a, 2.5 along b and 1.2 along c). The plasmon is given for light polarised along a, where the crystal conducts best. That polarisation's ε₁ first rises through zero at 1.17 eV, but with an ε₂ of 8.3 that is too damped to count as a plasmon. The lowest zero that is sharp, or has little loss, is the plasmon at 16.21 eV.", "Up to 8 eV, the mean ε₂ of the transitions between bands has a local peak of 15 at 2.5 eV. For light polarised along a, the ε₂ of the transitions between bands is already over 1 at 0.3 eV, the lowest energy that is looked at, so no onset is given. A clear window, in which it stays under 1 just above the plasmon, is looked for only where the plasmon lies under 5 eV.", "At 633 nm, depending on the polarisation, it reflects 35% along a, 42% along b and 42% along c, a contrast of 7 points.", "Between 0.5 and 5 eV, a small sphere of it in water absorbs with its most prominent peak at 1.22 eV, where its cross-section for each volume is 10 μm² per μm³ and ε is −1.4 + 8.7i for the polarisation that absorbs most. By 5 eV that cross-section has risen further, to 59. The sphere's plasmon needs ε₁ near −3.5 and a small ε₂.", "From 0.3 eV, the lowest energy that is looked at, to 1.28 eV, ε₁ is negative for one polarisation and positive for another, and that is the widest of several such stretches. But to count as hyperbolic it has to be larger in size than ε₂ in both, and no such range is 0.05 eV wide. Within that stretch it comes nearest at 0.84 eV, where ε is −8.6 + 18i along a, −12 + 19i along b and 7.7 + 12i along c."]}, "run_times": {"this_property": ["r²SCAN single point with independent-particle optics (14 atoms, 192 k-points, 199 bands, k·p interpolation between the k-points): 3.0 min on 4 vCPUs (AMD EPYC)."]}}